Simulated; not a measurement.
{"formula": "TaCo2Ru", "space_group": "P4/mmm", "property": "magnetocrystalline anisotropy and orbital moments", "method": {"name": "r²SCAN with spin–orbit coupling, in the projected form, by second variation, summed by tetrahedra, without the spins' canting", "program": "dft", "known_error": "On 20 ferromagnetic metals in our tests, given their measured structures and orders, it had the measured easy direction for 16 and the anisotropy constant within a factor of two for 10, but another order can reverse its sign. r²SCAN has no unique form for spins that can tilt. On 60 random magnets with small cells, in the DFT code but with smearing, older PAW data and coarser k-meshes, the spin–orbit part in its multicollinear form, which we trust less, differed from the projected form's by a median of 21%, and had the other sign for 6."}, "notes": ["The anisotropy is for 0 K, and includes the dipolar energy. We haven't tested the orbital moments against measurements.", "The remaining notes are on the crystal's structure and ground state.", "r²SCAN puts the magnetic metals Cr, Fe and Co too low in energy beside many of their compounds, so one that has been made can seem unstable, most of all where that element is among its competing phases.", "r²SCAN can give a metal moments that are too large, or that the real one lacks, and can choose the wrong order."], "caution": "Some of these results are doubtful; see the notes after them.", "structure": {"cell": {"a": 3.773, "c": 3.68}, "sites": [["Ta", "1a", 0, 0, 0], ["Co", "2e", 0, 0.5, 0.5], ["Ru", "1c", 0.5, 0.5, 0]], "relaxed_in": "r²SCAN", "starting_structure": "a calculated one from the Alexandria database"}, "values": {"anisotropy_constant_MJ_per_m3": 0.079, "anisotropy_energy_meV_per_magnetic_atom": 0.013, "easy_axis": "c", "direction_is_clear_of_the_k_point_error": true, "orbital_moments_μB": {"spins along c": {"Co": 0.077}, "spins along a": {"Co": 0.077}}}, "ground_state": {"method": "r²SCAN", "program": "dft", "energy_above_hull_meV_per_atom": 61, "magnetic_order": "antiferromagnetic"}, "notes_on_the_results": {"notes": ["In the calculated order, spins are opposed in all of the Co–Co pairs at 2.67 Å and in all at 3.68 Å. The real crystal's pattern can be another.", "Spin–orbit coupling is added to the collinear state by second variation. In r²SCAN the spin moments within atomic spheres are Co ±1.46 μB.", "The easy axis is c. Spins at right angles to it, along a, cost 0.0129 meV per magnetic atom more, so K = 0.079 MJ/m³, to within about 0.025 from the k-points and how they are summed.", "In meV per magnetic atom, the energy along a less that along c is made of +0.0053 from spin–orbit coupling in second variation with smearing, −0.0019 from removing the smearing and +0.0095 from the dipolar fields between the atoms (without a sample's shape). Half the change in each element's spin–orbit energy is Ta −0.0140, Co +0.1258, Ru −0.1081. That splits what two elements cause together equally between them, and would add up to the first part if second order were exact.", "Orbital moments are means over a site's atoms, projected on orthogonalised (Löwdin) atomic orbitals, in second variation, and positive where parallel to the atom's spin.", "The elements' parts nearly cancel, so second variation may be far off a self-consistent result.", "The dipolar part is summed over the spin density of the run without spin–orbit coupling. It leaves out each atom's field on itself, taking an atom to be all the points that lie nearest to it. With touching spheres as the atoms, it would be +0.0089 meV per magnetic atom, in place of +0.0095.", "In its projected form, r²SCAN sees the spin density only along the direction that is being tested, so a tilt of the spins away from that direction has no exchange field. Symmetry lets the spins cant when they lie along some of these directions. The projected form leaves out the energy of that canting, which can exceed the whole anisotropy, and reverse its sign.", "The finest k-mesh has 3,456 points. The directions' energies are summed on it by tetrahedra, which have no smearing but converge more slowly with the k-mesh. The density, the spin and orbital moments and the elements' shares have a Gaussian smearing of 0.1 eV. The PAW data and the cutoff, of 561 eV, are the defaults of the DFT code."]}, "run_times": {"this_property": ["r²SCAN single point (8 atoms, 432 k-points, spin-polarised): 25 s on 4 vCPUs (Intel Xeon).", "NumPy and SciPy, dipolar sum over the spin density: 3 s on 4 vCPUs (Intel Xeon).", "r²SCAN single point with force-theorem magnetic anisotropy, continued from the converged state (8 atoms, 432 k-points, 3,456-point k-mesh for the non-self-consistent bands, spin-polarised): 3.4 min on 4 vCPUs (Intel Xeon).", "Together these used 16 vCPU-minutes."]}}